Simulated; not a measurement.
{"formula": "Li4(O2)3", "space_group": "Cc", "property": "surface energy and work function", "of": {"face": "(1 1 0)", "terminations": ["half a plane of Li, with O at 0.45 Å beneath it as cut", "half a plane of Li, with LiO at 0.36 Å beneath it as cut"]}, "method": {"name": "r²SCAN on a slab", "program": "dft", "known_error": "In our r²SCAN tests on four faces of Fe and Ni, work functions were 0.25 to 1.0 eV too low, and Fe's mean surface energy matched measurement; other magnets' are untested."}, "notes": ["The slab was started in the crystal's magnetic order, and no other was tried at the face.", "The surface stress is rough: in our test on one face of a metal, it went from 0.8 to 1.9 N/m with the mesh and the thickness.", "The moments are sizes, for each element's outermost atoms, however deep those lie. Each is within a sphere whose radius is about 0.4 of its atom's shortest bond, so a change in that bond at the face changes the value by that alone.", "The cut leaves half of one plane on each side, and a face that ends in a whole plane can have very different values.", "The cut breaks 27.0 Li–O (1.95 to 2.12 Å) bonds per nm², besides 9.0 Li–O (2.50 to 2.67 Å) contacts, for the two new faces together.", "The slab's two sides differ, so its energy and stress are their means, and any pair of numbers is in the order of the terminations.", "The slab is bare and stoichiometric. A learned potential (PET-OMat) chose its cut and starting positions, from which r²SCAN relaxed it, with its middle held. A reconstruction may have been missed, and no other thickness was tried.", "The remaining notes are on the crystal's structure and ground state.", "r²SCAN can give a metal moments that are too large, or that the real one lacks, and can choose the wrong order."], "caution": "Some of these results are doubtful; see the notes after them.", "values": {"mean_surface_energy_J_per_m2": 0.45, "work_function_eV": [5.35, 4.33], "mean_tensile_surface_stress_averaged_over_directions_N_per_m": 0.1, "outer_atoms_move_out_from_slab_middle_A": [{"Li": {"least": -0.72, "greatest": -0.61}}, {"Li": {"least": -0.58, "greatest": -0.44}}], "moment_within_spheres_of_topmost_atoms_μB": [{"O": 0.45}, {"O": 0.34}], "their_moment_within_spheres_in_the_crystal_μB": [{"O": 0.33}, {"O": 0.17}]}, "structure": {"cell": {"a": 8.339, "b": 10.531, "c": 5.375, "beta": 128.39}, "sites": [["Li", "4a", 0, 0.0279, 0], ["Li", "4a", 0.0409, 0.2617, 0.1737], ["Li", "4a", 0.0847, 0.4704, 0.6419], ["Li", "4a", 0.2998, 0.2453, 0.9212], ["O", "4a", 0.0451, 0.3203, 0.8355], ["O", "4a", 0.0468, 0.1847, 0.8305], ["O", "4a", 0.1916, 0.0753, 0.4739], ["O", "4a", 0.2925, 0.3232, 0.5781], ["O", "4a", 0.2926, 0.4576, 0.5721], ["O", "4a", 0.3916, 0.0773, 0.6802]], "relaxed_in": "r²SCAN", "starting_structure": "a guess, made by putting other elements into another crystal's structure, and relaxing or resizing it with learned potentials", "slab": {"atoms": 80, "thickness_A": 11.1, "surface_cell": {"a": 5.38, "b": 12.4, "gamma": 89.1}}}, "ground_state": {"method": "r²SCAN", "program": "dft", "energy_above_hull_meV_per_atom": 90, "magnetic_order": "ferromagnetic"}, "notes_on_the_results": {"notes": ["Relaxing moves O atoms by up to 1.3 Å, so the values are of a face that has rearranged, and may no longer end as it was cut.", "Another cut of this face gives 0.47 J/m², as the mean of its two sides.", "The remaining notes are on the crystal's structure and ground state.", "The crystal's relaxation began in space group I-43d with 20 atoms in the primitive cell, and didn't keep that symmetry.", "The crystal's O₂ or O₃ groups have unpaired electrons, which r²SCAN spreads into a band. The superoxides of K, Rb and Cs are really insulators (Kováčik et al., 2012, arXiv:1206.1423), and this crystal may well be one too."]}, "run_times": {"this_property": ["The learned potential PET-OMat, first guess at the structure, which DFT may not use (40 atoms): 12 s on 4 vCPUs (AMD EPYC).", "The learned potential PET-OMat, screening and relaxations of candidate slabs, 4 runs: from 4.9 min (at most 96 atoms, 1 face) to 17 min (at most 200 atoms, 9 faces) on 16 vCPUs (AMD EPYC), summing to 37 min.", "r²SCAN relaxation in a fixed cell, 4 runs (spin-polarised, cell with vacuum): from 2.0 min (40 atoms, 42 k-points, 8 steps) to 7.6 min (120 atoms, 24 k-points, 7 steps) on 16 vCPUs (AMD EPYC), summing to 20 min.", "r²SCAN single point, 7 runs (spin-polarised): from 2.4 min (40 atoms, 99 k-points, cell with vacuum) to 7.7 min (120 atoms, 45 k-points, cell with vacuum) on 16 vCPUs (AMD EPYC), summing to 33 min.", "Together these used 24 vCPU-hours.", "These runs were for 4 cuts of its faces together."]}}